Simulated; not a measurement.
{"formula": "La2Ag3Au4", "space_group": "Fmmm", "property": "Mössbauer parameters", "of": {"nucleus": "197Au"}, "method": {"name": "r²SCAN", "program": "dft", "known_error": "Those of linear gold(I) were 11 to 38% too small, and those of square-planar gold(III) up to 1.9 mm/s off, most of all where the measured one is near zero."}, "notes": ["Spin–orbit coupling is left out, which can move the gradients at and beside Au. In our tests it moved some heavy elements' by next to nothing, and Bi's in Bi₂Se₃ by over half.", "Where the asymmetry is near 1, the signs and Vzz's axis say little.", "The line was fitted to shifts from −1.47 to +2.45 mm/s, so one outside that range may be further off."], "values": {"sites": {"Au": {"isomer_shift_mm_per_s": null, "quadrupole_splitting_mm_per_s": -1.61, "Vzz_1e21_V_per_m2": -13.7, "asymmetry": 0.81, "Vzz_axis": "along its bonds to Ag and Au"}}}, "structure": {"cell": {"a": 5.552, "b": 9.489, "c": 14.762}, "sites": [["La", "8i", 0, 0, 0.3543], ["Ag", "4a", 0, 0, 0], ["Ag", "8e", 0.25, 0.25, 0], ["Au", "16m", 0, 0.1633, 0.1694]], "relaxed_in": "r²SCAN", "starting_structure": "a calculated one from the Alexandria database"}, "ground_state": {"method": "r²SCAN", "program": "dft", "energy_above_hull_meV_per_atom": 56, "magnetic_order": "none"}, "notes_on_the_results": {"notes": ["The parameters are for atoms at rest. Velocities are for the γ ray of 77.3 keV. The splitting has the sign of eQVzz, for the ground level's tabulated quadrupole moment Q of +547 mb (Stone, IAEA, INDC(NDS)-0833, 2021).", "At Au the isomer shift comes out as +4.48 mm/s.", "By Löwdin's projections in the DFT code, Au's d orbitals hold 9.66 electrons, and dxy + dx²−y² − (dxz + dyz)/2 − dz² is −0.01, with z along the axis of Vzz. These counts move charge from anions to cations, so they compare only between sites with like neighbours, and to about 0.03 electron. A positive imbalance makes Vzz more positive, but uneven p orbitals, which aren't counted, often outweigh it.", "The isomer shift is against a source in Pt, from the density at the nucleus by a straight line that is fitted to the measured shifts of 12 sites. It misses those by nearly a fifth of their range, so the shift isn't given as a value."]}, "run_times": {"this_property": ["r²SCAN single point with electric field gradients (9 atoms, 2,304 k-points): 58 s on 16 vCPUs (Intel Xeon).", "r²SCAN single point with electric field gradients on a coarser k-mesh as a check (9 atoms, 980 k-points): 57 s on 4 vCPUs (Intel Xeon).", "r²SCAN single point (9 atoms, 448 k-points): 50 s on 4 vCPUs (AMD EPYC).", "Together these used 23 vCPU-minutes."]}}